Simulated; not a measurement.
{"formula": "ScHfFe2", "space_group": "P4/mmm", "property": "optical response and colour of a metal", "method": {"name": "r²SCAN", "program": "dft", "known_error": "In our tests on 21 metals, its reflectance near 633 nm missed the measured one by 4 percentage points in the median, but by 19 to 28 in copper, TiN and AuAl₂, and in an earlier test by 38 in VN."}, "notes": ["The spectrum is that of independent particles, without local fields or spin–orbit coupling. The free electrons' damping isn't calculated, but taken as 0.1 eV. The transitions between bands are smeared by 0.1 eV, and their lifetimes, which would smooth peaks and dips, are left out.", "A reflectance is a flat surface's at normal incidence, and the colour is that of its mirror reflection in daylight. They and ε are means over polarisations. The film is free-standing and has that mean ε, and the sunlight is AM1.5G. The sphere is far smaller than the wavelength, and a value for a range is a mean over photon energy. The dip is the lowest clear local minimum from 390 to 750 nm, and its place is only rough.", "These are the figures of the magnetic order that is given, and can change much with that order. The plasma energy and colour can be far off if the moments are false. Its magnetic order, with its orbitals, has less symmetry than the structure, and so adds to any difference between polarisations. Domains, or warmth, would average that part out.", "The lowest plasmon is taken as the first energy at which ε₁ rises through zero with an ε₂ under 2, or under 5 if that zero is sharp. The strongest peak of energy loss can lie far higher. Over 8 eV ε₁ often grazes zero, so the plasmon can be many eV wide, and another zero could have counted. Its energy hasn't been tested against measurement.", "The remaining notes are on the crystal's structure and ground state.", "r²SCAN puts the magnetic metals Cr, Fe and Co too low in energy beside many of their compounds, so one that has been made can seem unstable, most of all where that element is among its competing phases.", "r²SCAN can give a metal moments that are too large, or that the real one lacks, and can choose the wrong order."], "caution": "The crystal's structure or ground state is in some doubt; see the notes after the results.", "values": {"unscreened_plasma_energy_of_free_electrons_eV": 3.32, "polarisation_of_plasmon_and_onset": "along c", "lowest_plasmon_eV": 12.97, "interband_onset_eV": null, "reflectance_percent": {"450 nm": 47, "550 nm": 52, "633 nm": 58, "650 nm": 59}, "permittivity_at_633_nm": {"ε1": -2.0, "ε2": 23}, "dip_in_reflectance": {"wavelength_nm": 470, "reflectance_percent": 46}, "interband_ε2": {"0.5 eV": 41, "0.75 eV": 31, "1 eV": 33, "1.25 eV": 35, "1.5 eV": 33, "2 eV": 22, "3 eV": 15, "5 eV": 10}, "plasmonic_quality_−ε1/ε2_at_633_nm": 0.09, "colour_CIELAB": {"L*": 78, "a*": 4, "b*": 6, "C*": 7}, "sunlight_absorbed_by_an_opaque_piece_percent": 44, "daylight_through_a_10_nm_film_percent": 25, "width_of_hyperbolic_range_eV": null, "absorption_of_a_small_sphere_in_water_um2_per_um3": {"400 to 700 nm": 15, "700 to 1350 nm": 4.0}, "mean_interband_ε2_from_800_to_2500_nm": 34}, "structure": {"cell": {"a": 3.227, "c": 6.271}, "sites": [["Sc", "1a", 0, 0, 0], ["Hf", "1b", 0, 0, 0.5], ["Fe", "2h", 0.5, 0.5, 0.2687]], "relaxed_in": "r²SCAN", "starting_structure": "a calculated one from the Alexandria database"}, "ground_state": {"method": "r²SCAN", "program": "dft", "energy_above_hull_meV_per_atom": 197, "magnetic_order": "antiferromagnetic"}, "notes_on_the_results": {"notes": ["The free electrons' plasma energy is 3.32 eV (3.1 across c and 3.6 along c). The plasmon is given for light polarised along c, where the crystal conducts best. That polarisation's ε₁ first rises through zero at 0.68 eV, but with an ε₂ of 45 that is too damped to count as a plasmon. The lowest zero that is sharp, or has little loss, is the plasmon at 12.97 eV.", "Up to 8 eV, the mean ε₂ of the transitions between bands has a local peak of 35 at 1.2 eV. For light polarised along c, the ε₂ of the transitions between bands is already over 1 at 0.3 eV, the lowest energy that is looked at, so no onset is given. A clear window, in which it stays under 1 just above the plasmon, is looked for only where the plasmon lies under 5 eV.", "At 633 nm, by axis, ε is −0.18 + 25i across c and −5.6 + 18i along c.", "The absorption of a small sphere of it in water has no strong, clear peak between 0.5 and 5 eV, but rises to 52 μm² per μm³ by 5 eV. The sphere's plasmon needs ε₁ near −3.5 and a small ε₂.", "From 3.91 eV to 4.60 eV, ε₁ is negative for one polarisation and positive for another, and that is the widest of several such stretches. But to count as hyperbolic it has to be larger in size than ε₂ in both, and no such range is 0.05 eV wide. Within that stretch it comes nearest at 4.24 eV, where ε is −2.1 + 11i across c and 2.3 + 11i along c.", "The order of its spins splits polarisations that the structure makes alike, so its contrast between polarisations and any hyperbolic range may owe something to that order, and aren't given as values.", "The remaining notes are on the crystal's structure and ground state.", "In its magnetic order, a distortion strains the crystal by up to 2.2%, which is averaged out in the structure that is given."]}, "run_times": {"this_property": ["r²SCAN single point with independent-particle optics (8 atoms, 1,600 k-points, 400-point k-mesh for the optics, 152 bands, k·p interpolation between the k-points, spin-polarised): 1.7 min on 16 vCPUs (Intel Xeon)."]}}